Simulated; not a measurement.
{"formula": "LiAmCl4", "space_group": "I4_1/a", "property": "orbital make-up of the electronic states", "method": {"name": "r²SCAN, with Löwdin's projections of the states", "program": "our DFT code", "known_error": "In our tests on 61 crystals, our DFT code and VASP agreed within 0.05 eV on a centre and 1 point on a share nine times in ten, but another choice of orbitals often changes a share by 10 to 60% of itself, and typically moves a centre by 0.1 eV, or by 0.3 for an early metal's d and 0.7 for a metal's p."}, "notes": ["Our DFT code projects the states on free atoms' orbitals, made orthogonal by Löwdin's method, and our own script averages over energy, so counts and shares are approximate.", "A shell's centre is the mean energy of the middle 80% of its filled states, over all its element's atoms, and its marks are the means around their 10% and 90% points. Its count includes its share of the bonds, so a formally empty shell has one too.", "Energies are from the valence-band top, and states are counted down to −12 eV, or −17 for Am 6d and Cl 3p. A shell may have gaps between its marks, so its centre is a mean and needn't be a level. Weight in a distant band can pull a mark far out, and the centre too.", "In reality the 5f states of Am are much changed by spin–orbit coupling and by correlation, which are left out, so their figures are only a rough guide.", "The shares of the highest filled and the lowest empty state are means over any states that are degenerate with them. Those within 0.3 eV can differ, since a flatter band nearby can outweigh that state.", "The rest of the states lies in shells that aren't named, such as most elements' outer s, or in no orbital, as between the atoms. Most metals' empty p shells aren't projected on, so their neighbours' counts and shares take in part of that weight.", "The d shell of Am is wide enough to take in part of the neighbours' states, so its weight in the filled states can be too high.", "The remaining notes are on the crystal's structure and ground state.", "Nearly all the compounds of Am from which the hull is built are copies of like elements' compounds, so a missing competing phase is likelier than usual.", "A partly filled 5f shell has several states in r²SCAN, and a calculation can end in one that is up to 0.1 eV per atom above the lowest, with another gap and another ranking of the magnetic orders. In our tests against measurement, r²SCAN bound trivalent americium too weakly, by about 0.8 eV for each Am atom, and tetravalent by 0.4. So it can make americium divalent where it really isn't.", "The ground state's moments on americium are the spins alone, without the orbital moments that spin–orbit coupling brings. In trivalent americium, the usual kind, the orbital moment cancels the spin, so americium may really have no moment.", "r²SCAN puts the filled 5f levels of americium too high and the empty ones too low, so the real gap may be much wider than r²SCAN's, as it was by 1.5 to 2 eV in our tests of three dioxides.", "The ground state's two gaps alone don't show whether spin–orbit coupling has inverted the bands.", "With spin–orbit coupling a gap in r²SCAN is usually too narrow, unless the bands are inverted, so it needn't be nearer the real one than the gap without.", "r²SCAN can choose the wrong magnetic order, or give one to a crystal that really has none."], "caution": "The crystal's structure or ground state is in some doubt; see the notes after the results.", "structure": {"origin_choice": 2, "cell": {"a": 6.509, "c": 13.377}, "sites": [["Li", "4a", 0, 0.25, 0.125], ["Am", "4b", 0, 0.25, 0.625], ["Cl", "16f", 0.1738, 0.0243, 0.79]], "relaxed_in": "r²SCAN", "starting_structure": "a guess, made by putting other elements into another crystal's structure, with its cell estimated from like compounds, by learned potentials and a fit to DFT's volumes"}, "values": {"filled_shells": {"Am 6d": {"electrons_per_atom": 1.7, "centre_eV": null, "lower_mark_eV": null, "upper_mark_eV": -2.0}, "Am 5f": {"electrons_per_atom": 6.2, "centre_eV": -0.64, "lower_mark_eV": -1.9, "upper_mark_eV": -0.1}, "Cl 3p": {"electrons_per_atom": 5.4, "centre_eV": -2.39, "lower_mark_eV": -3.7, "upper_mark_eV": -1.2}}, "shares_within_0.3_eV_of_the_valence_band_top_percent": {"Am 5f": 85, "Cl 3p": 13, "the rest": 1}, "shares_within_0.3_eV_of_the_conduction_band_bottom_percent": {"Am 5f": 85, "Cl 3p": 12, "Am 6d": 1, "the rest": 1}, "shares_of_the_highest_filled_state_percent": {"Am 5f": 73, "Cl 3p": 26, "the rest": 1}, "shares_of_the_lowest_empty_state_percent": {"Am 5f": 91, "Cl 3p": 6, "the rest": 3}, "other_spins_edge_below_the_valence_band_top_eV": 1.01, "other_spins_edge_above_the_conduction_band_bottom_eV": 2.68, "top_and_bottom_have_opposite_spins": false}, "ground_state": {"method": "r²SCAN", "program": "our DFT code", "energy_above_hull_meV_per_atom": 0, "magnetic_order": "ferromagnetic", "kind_of_order_is_decided_in_this_method": false}, "notes_on_the_results": {"notes": ["Part of Am 6d lies far down, among the s bands, which pull its lower mark down to −14.5 eV, and can pull its centre too, which comes out at −5.80 eV, so neither is given as a value.", "The remaining notes are on the crystal's structure and ground state.", "The magnetic order is undecided, since the lowest states are too close to rank with confidence.", "The gap depends on the order: in r²SCAN and on the same k-points, another state, with opposed spins and no net moment, has a gap that is 0.18 eV wider."]}, "run_times": {"this_property": ["Our DFT code, r²SCAN single point with density of states (12 atoms, 5×5×5 k-mesh, 10×10×10 k-mesh for the density of states, spin-polarised): 52 s on 16 vCPUs (Intel Xeon)."]}}